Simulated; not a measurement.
{"material": "amorphous Si₆₄Ge₃₆ oxide", "family": "silicate glasses and oxynitrides", "design": {"base": "Si", "second": "Ge", "second_percent": 36, "third": null, "third_percent": 0, "fourth": null, "fourth_percent": 0, "nitrogen": 0}, "nominal_atomic_percent": {"Ge": 12.0, "O": 66.67, "Si": 21.33}, "method": "One cell of this glass, which learned potentials quenched from the melt and DFT then relaxed. One cell's values scatter about the glass's. Springs kept the hot anions from pairing. So fast a quench leaves more disorder than a real glass has, and the composition may really crystallise or unmix. VASP then calculated the cells in r²SCAN+rVV10 at one k-point, without spin. A cell counts as relaxed if no force is over 0.15 eV/Å. A learned potential proposes how the ions follow a strain or a field, and directions in which it slides are pinned. That can leave one cell's modulus a fifth too high. The moduli are Voigt's averages, an upper bound. Neighbours are counted within 1.32 times the cation's usual distance to its three nearest anions, and their means are over the cations. The mean bond length averages each kind of bond's median. The formation energy is from the elements' crystals and molecules, whose runs had their own cutoff and k-meshes, with no correction. The electrons' responses are plain r²SCAN's. The spectrum is of independent electrons on a finer mesh, with the empty bands raised by HSE06's shift. Tauc's line is fitted where α is 30,000 to 200,000 per cm, and no gap is given where it ends well below the cells' lowest transitions. The index is at 633 nm, from ε∞ in a finite field, with that spectrum's dispersion.", "check_against_measurements": {"summary": "Against measurements on dense films and bulk glasses of oxides and oxynitrides, this method's mean error, and its root-mean-square error in a change, were: density 1% low and 5% (45 cases); Young's modulus 18% low and 21% (29 cases); index 1% high and 3% (34 cases); dielectric constant κ 3% low and 37% (76 cases); Tauc gap 13% low and 23% (31 cases, and 1 with no value). Over amorphous materials of all sorts, they were 1% high and 2% for 50 bond lengths, and 1% high and 13% for 53 coordination numbers. No formation energy or thermal conductivity was compared.", "properties": {"density": {"bar": "met", "least_change_taken_as_resolved": "12%"}, "Young's modulus": {"bar": "missed, with an error in a change of 21% (23% among films), against a bar of 11% and 64% for predicting no change", "least_change_taken_as_resolved": "26%"}, "refractive index": {"bar": "missed, with an error in a change of 4.1% among films, against a bar of 3.5% and 19% for predicting no change", "least_change_taken_as_resolved": "7%"}, "dielectric constant κ": {"bar": "missed, with an error in a change of 37% (45% among films), against a bar of 15% and 90% for predicting no change", "least_change_taken_as_resolved": "45%"}, "Tauc gap": {"bar": "missed, with an error in a change of 23%, against a bar of 9% and 39% for predicting no change", "least_change_taken_as_resolved": "26%"}, "mean bond length": {"bar": "missed, with an error in a change of 2.7% among films, against a bar of 2% and 22% for predicting no change", "least_change_taken_as_resolved": "4%"}, "mean coordination number": {"bar": "missed, with an error in a change of 13% (15% among films), against a bar of 10% and 69% for predicting no change", "least_change_taken_as_resolved": "17%"}}}, "atoms_in_the_cell": {"Ge": 12, "O": 66, "Si": 21}, "density_g_per_cm3": 2.773, "youngs_modulus_gpa": 62.52, "mean_coordination": 4.0, "mean_bond_length_angstrom": 1.668, "formation_energy_ev_per_atom": -2.513, "static_dielectric_constant": 4.406, "refractive_index": 1.522, "tauc_gap_ev": 5.608, "bulk_modulus_gpa": 34.296, "shear_modulus_gpa": 26.133, "electronic_dielectric_constant": 2.288, "hse06_gap_between_levels_at_gamma_ev": 5.944, "failures": [], "structure_from_the_learned_potential": {"cubic_cell_side_angstrom": 11.504, "positions_angstrom": {"Ge": [[5.593, 7.451, 4.893], [0.654, 6.979, 9.474], [8.526, 3.112, 10.154], [4.373, 2.165, 6.511], [11.331, 0.665, 7.865], [9.586, 8.099, 8.494], [2.604, 11.112, 6.422], [7.28, 10.125, 7.833], [9.418, 2.994, 7.188], [8.73, 1.36, 3.181], [9.916, 8.994, 11.456], [10.759, 4.794, 11.374]], "O": [[0.449, 3.882, 10.47], [11.465, 11.432, 4.243], [4.693, 3.457, 7.634], [7.177, 11.234, 6.51], [5.963, 2.916, 0.822], [8.915, 7.064, 5.345], [1.386, 6.166, 8.096], [0.988, 11.076, 7.143], [8.388, 1.498, 4.89], [4.292, 7.911, 3.8], [0.587, 1.694, 9.043], [9.457, 10.672, 11.328], [1.924, 4.968, 5.728], [1.92, 1.632, 3.149], [9.618, 3.473, 8.857], [9.278, 6.482, 7.909], [2.747, 4.054, 3.29], [4.037, 6.607, 1.63], [4.402, 3.482, 10.343], [8.655, 9.105, 7.416], [3.993, 5.654, 9.021], [4.601, 7.584, 10.749], [7.148, 1.35, 2.447], [6.805, 8.681, 5.331], [7.598, 10.932, 9.345], [5.774, 5.429, 0.072], [4.804, 7.331, 6.441], [9.064, 4.849, 3.654], [9.15, 4.136, 11.411], [7.616, 5.964, 1.992], [9.1, 4.447, 6.265], [0.217, 3.962, 7.632], [4.582, 2.151, 2.907], [2.395, 3.523, 8.77], [3.582, 0.8, 7.279], [7.875, 2.162, 7.32], [11.331, 8.333, 8.708], [9.922, 2.583, 2.736], [0.161, 4.372, 3.926], [6.899, 3.623, 9.951], [2.039, 6.429, 3.545], [0.138, 9.042, 0.379], [3.465, 8.181, 8.519], [6.523, 6.021, 4.416], [5.848, 1.802, 5.663], [10.533, 1.712, 6.689], [6.669, 3.785, 3.22], [3.562, 9.676, 6.486], [8.995, 8.38, 10.081], [8.733, 1.45, 10.569], [6.383, 7.904, 1.034], [9.174, 7.91, 1.068], [3.266, 2.504, 5.232], [9.356, 11.288, 2.782], [10.976, 4.849, 1.595], [10.121, 11.32, 8.806], [5.776, 9.298, 8.019], [11.156, 6.087, 6.123], [10.915, 6.348, 10.562], [2.092, 7.093, 10.432], [9.41, 9.652, 4.846], [2.165, 8.43, 2.065], [1.403, 10.841, 2.13], [2.494, 11.17, 4.679], [11.112, 9.189, 2.916], [7.932, 8.297, 3.183]], "Si": [[5.218, 6.871, 0.54], [3.183, 2.538, 3.62], [0.842, 9.332, 1.84], [3.887, 4.046, 8.922], [7.784, 7.554, 1.773], [7.316, 1.272, 6.084], [0.838, 3.28, 9.016], [9.563, 6.006, 6.374], [7.475, 5.165, 3.381], [10.329, 10.379, 3.717], [3.539, 7.071, 9.666], [0.831, 5.282, 6.871], [5.768, 3.899, 11.085], [8.991, 11.473, 9.99], [1.678, 4.959, 4.103], [1.433, 0.143, 3.547], [6.061, 2.55, 2.376], [10.371, 4.15, 2.955], [3.141, 7.339, 2.773], [8.316, 8.449, 4.744], [4.45, 8.649, 7.345]]}}, "structure_relaxed_by_dft": {"cubic_cell_side_angstrom": 11.466, "positions_angstrom": {"Ge": [[5.576, 7.414, 4.899], [0.642, 6.975, 9.455], [8.498, 3.097, 10.121], [4.365, 2.171, 6.487], [11.302, 0.642, 7.846], [9.537, 8.063, 8.467], [2.61, 11.073, 6.382], [7.239, 10.088, 7.805], [9.41, 2.977, 7.164], [8.709, 1.347, 3.159], [9.879, 8.938, 11.419], [10.721, 4.793, 11.344]], "O": [[0.456, 3.897, 10.432], [11.424, 11.407, 4.23], [4.685, 3.476, 7.596], [7.133, 11.19, 6.474], [5.951, 2.934, 0.823], [8.873, 7.039, 5.335], [1.363, 6.142, 8.087], [1.0, 11.022, 7.117], [8.374, 1.492, 4.869], [4.291, 7.881, 3.793], [0.578, 1.685, 9.026], [9.426, 10.618, 11.301], [1.936, 4.963, 5.717], [1.893, 1.653, 3.121], [9.607, 3.459, 8.837], [9.248, 6.435, 7.895], [2.769, 4.063, 3.28], [4.035, 6.586, 1.619], [4.375, 3.482, 10.304], [8.608, 9.06, 7.377], [3.973, 5.66, 8.992], [4.589, 7.596, 10.706], [7.128, 1.326, 2.422], [6.769, 8.661, 5.329], [7.562, 10.9, 9.314], [5.764, 5.432, 0.041], [4.78, 7.28, 6.443], [9.043, 4.832, 3.65], [9.113, 4.124, 11.386], [7.563, 5.935, 2.006], [9.067, 4.417, 6.231], [0.202, 3.938, 7.585], [4.564, 2.124, 2.893], [2.381, 3.521, 8.708], [3.585, 0.795, 7.253], [7.869, 2.133, 7.312], [11.283, 8.331, 8.683], [9.901, 2.57, 2.715], [0.177, 4.341, 3.925], [6.873, 3.613, 9.9], [2.026, 6.424, 3.529], [0.144, 8.994, 0.366], [3.409, 8.178, 8.488], [6.499, 5.976, 4.441], [5.841, 1.823, 5.634], [10.516, 1.685, 6.656], [6.654, 3.744, 3.238], [3.566, 9.634, 6.421], [8.935, 8.334, 10.054], [8.718, 1.441, 10.553], [6.376, 7.893, 1.023], [9.161, 7.845, 1.079], [3.238, 2.486, 5.215], [9.325, 11.232, 2.757], [10.955, 4.845, 1.6], [10.09, 11.256, 8.782], [5.739, 9.256, 8.013], [11.117, 6.072, 6.091], [10.858, 6.355, 10.542], [2.077, 7.077, 10.42], [9.387, 9.625, 4.847], [2.179, 8.42, 2.051], [1.384, 10.818, 2.105], [2.497, 11.147, 4.637], [11.085, 9.149, 2.91], [7.904, 8.271, 3.186]], "Si": [[5.21, 6.867, 0.526], [3.17, 2.535, 3.6], [0.845, 9.301, 1.822], [3.867, 4.053, 8.883], [7.76, 7.522, 1.781], [7.299, 1.268, 6.062], [0.828, 3.273, 8.982], [9.526, 5.976, 6.352], [7.448, 5.131, 3.395], [10.299, 10.34, 3.707], [3.515, 7.074, 9.639], [0.827, 5.269, 6.846], [5.747, 3.897, 11.037], [8.958, 11.424, 9.966], [1.685, 4.952, 4.093], [1.421, 0.161, 3.519], [6.042, 2.528, 2.368], [10.349, 4.134, 2.953], [3.141, 7.322, 2.761], [8.285, 8.431, 4.748], [4.419, 8.614, 7.322]]}}, "run_times": ["melt and quench on the learned potential PET-MAD-S 1.6 (with VASP's single points, to correct its pressure), 4 runs (99 atoms): 6,201 to 7,591 s each on 4 vCPUs (AMD EPYC).", "r²SCAN+rVV10 relaxation in VASP, 6 runs (99 to 102 atoms): 519 to 1,653 s each on 16 vCPUs (AMD EPYC, Intel Xeon).", "r²SCAN response to a field in VASP, 4 runs (99 to 102 atoms): 1,410 to 2,679 s each on 16 vCPUs (AMD EPYC).", "r²SCAN+rVV10 force constants in VASP, 4 runs (99 to 102 atoms): 1,139 to 3,195 s each on 16 vCPUs (AMD EPYC, Intel Xeon).", "r²SCAN+rVV10 elastic constants in VASP, 6 runs (99 to 102 atoms): 1,441 to 4,283 s each on 16 vCPUs (AMD EPYC, Intel Xeon).", "HSE06 levels in VASP, 4 runs (99 to 102 atoms): 247 to 324 s each on 16 vCPUs (AMD EPYC).", "r²SCAN optical spectrum in VASP, 4 runs (99 to 102 atoms): 504 to 1,074 s each on 16 vCPUs (AMD EPYC).", "melt and quench on the learned potential PET-MAD-S 1.6, 2 runs (102 atoms): 4,844 to 5,424 s each on 4 vCPUs (Intel Xeon)."]}